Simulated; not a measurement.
{"formula": "Ga2SeS2", "space_group": "Cc", "property": "band gap under pressure", "method": {"name": "r²SCAN, from cells of slightly less and more volume with the shape and atoms relaxed, at 0 K", "program": "dft", "known_error": "In our tests of r²SCAN on nine mostly stiff crystals without moments, the gap's dE/d ln V was on average 1.0 eV from the measured one and its dE/dP 7 meV per GPa, though a soft crystal's error per GPa can be many times that."}, "notes": ["The remaining notes are on the crystal's structure and ground state.", "The gap in r²SCAN is typically 20 to 30% too narrow, by our tests."], "structure": {"cell": {"a": 11.375, "b": 6.634, "c": 7.21, "beta": 121.1}, "sites": [["Ga", "4a", 0, 0.0601, 0], ["Ga", "4a", 0.1631, 0.3959, 0.4982], ["Se", "4a", 0.0225, 0.4151, 0.106], ["S", "4a", 0.2011, 0.0909, 0.6407], ["S", "4a", 0.3643, 0.4217, 0.123]], "relaxed_in": "r²SCAN", "starting_structure": "a calculated one from the Open Quantum Materials Database"}, "values": {"gap_slope_with_pressure_meV_per_GPa": 52.1, "gap_slope_with_log_volume_eV": -1.76, "least_direct_gap_slope_with_log_volume_eV": -1.76, "hydrostatic_bulk_modulus_GPa": 33.7}, "ground_state": {"method": "r²SCAN", "program": "dft", "energy_above_hull_meV_per_atom": 2, "band_gap_eV": 2.22, "magnetic_order": "none"}, "notes_on_the_results": {"notes": ["With 2% less and more volume (steps of 0.02 in ln V), and the shape and atoms relaxed, the pressure changes by +0.71 and −0.63 GPa, which is a bulk modulus of 33.7 GPa. Each 1% of volume changes a by 0.40%, b by 0.42% and c by 0.19%, and the angles too.", "The r²SCAN gap changes by +35 meV when squeezed and by −35 meV when stretched, so dE/d ln V is −1.76 eV and dE/dP is 52.1 meV per GPa.", "The gap stays direct, so the least direct gap has nearly the same slope."]}, "run_times": {"this_property": ["r²SCAN relaxation in a fixed cell, 9 runs (10 atoms, 160 k-points): from 11 s (4 steps) to 90 s (6 steps) on 16 vCPUs, summing to 4.7 min.", "r²SCAN single point with band energies, 3 runs (10 atoms, 48 k-points, bands at 54 k-points): 24 to 25 s each on 4 vCPUs (Intel Xeon), summing to 73 s.", "Together these used 81 vCPU-minutes."]}}